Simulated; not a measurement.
{"formula": "Co2Si", "space_group": "Pnma", "property": "magnetic order and moments", "units": {"net spin moment": "μB per formula unit", "spin moment of Co": "μB"}, "notes": ["An atom's calculated moment is the spin within a sphere whose radius is about 0.4 of its shortest bond. That isn't what is measured: in an ionic crystal it leaves out part of the ion's spin, a tenth in one test. So no difference from a measured moment is worked out.", "The measured volume is a single paper's, mostly at room temperature, and other papers' can differ from it by 1 or 2%.", "A ground state's magnetic order is among collinear orders.", "A ground state's net spin moment is of the spins alone.", "A ground state's spin moment of Co is of the spin within an atomic sphere.", "A hybrid's magnetic order is among a few collinear orders from r²SCAN's search.", "The starting structure is a measured one from the Crystallography Open Database, with 12 atoms in the primitive cell.", "Each ground state has the lowest of a few collinear magnetic orders, which needn't be the real crystal's.", "A method without structure_from relaxed the crystal itself. Its time sums all of its runs on this crystal, with any search of magnetic orders. A method with structure_from starts from that ground state, whose runs its time leaves out, and so does one with relaxed_again_from, which then relaxes the crystal by its own method. Runs on elements and free atoms, which many crystals share, are mostly left out too. Machines differ, so like runs' times can differ severalfold. K-points are counted before symmetry."], "calculated": {"the local density approximation": [{"method": "LDA", "program": "our DFT code", "qualified_as": {"magnetic order": "undecided"}, "values": {"magnetic order": "ferromagnetic", "net spin moment": 0.28, "spin moment of Co": 0.19}, "volume_above_measured_percent": -8.4, "vCPU_hours": 1.5, "longest_run": "Our DFT code, LDA single point (24 atoms, 144 k-points, spin-polarised, light settings): 60 s on 16 vCPUs (AMD EPYC)"}], "GGAs": [{"method": "AM05", "program": "VASP 6.6.1", "qualified_as": {"magnetic order": "undecided"}, "values": {"magnetic order": "ferromagnetic", "net spin moment": 0.38, "spin moment of Co": 0.26}, "volume_above_measured_percent": -6.4}, {"method": "BLYP", "program": "our DFT code", "values": {"magnetic order": "ferromagnetic", "net spin moment": 0.78, "spin moment of Co": 0.57}, "volume_above_measured_percent": 2.7, "vCPU_hours": 3.6, "longest_run": "Our DFT code, BLYP single point (12 atoms, 240 k-points, spin-polarised, light settings): 3.3 min on 4 vCPUs (Intel Xeon)"}, {"method": "PBE", "program": "VASP 6.6.1", "qualified_as": {"magnetic order": "undecided"}, "values": {"magnetic order": "ferromagnetic", "net spin moment": 0.61, "spin moment of Co": 0.44}, "volume_above_measured_percent": -2.3}, {"method": "PBE", "program": "our DFT code", "values": {"magnetic order": "ferromagnetic", "net spin moment": 0.6, "spin moment of Co": 0.42}, "volume_above_measured_percent": -2.4, "vCPU_hours": 4.1, "longest_run": "Our DFT code, PBE single point (12 atoms, 240 k-points, spin-polarised, light settings): 6.4 min on 4 vCPUs (Intel Xeon)"}, {"method": "PBEsol", "program": "our DFT code", "qualified_as": {"magnetic order": "undecided"}, "values": {"magnetic order": "ferromagnetic", "net spin moment": 0.42, "spin moment of Co": 0.29}, "volume_above_measured_percent": -5.9, "vCPU_hours": 0.46, "longest_run": "Our DFT code, PBEsol single point (12 atoms, 280 k-points, spin-polarised, light settings): 32 s on 4 vCPUs (AMD EPYC)"}, {"method": "PBEsol", "program": "VASP 6.6.1", "qualified_as": {"magnetic order": "undecided"}, "values": {"magnetic order": "ferromagnetic", "net spin moment": 0.42, "spin moment of Co": 0.29}, "volume_above_measured_percent": -5.8}, {"method": "revPBE", "program": "our DFT code", "values": {"magnetic order": "ferromagnetic", "net spin moment": 0.79, "spin moment of Co": 0.56}, "volume_above_measured_percent": -0.7, "vCPU_hours": 6.1, "longest_run": "Our DFT code, revPBE single point (12 atoms, 240 k-points, spin-polarised, light settings): 7.0 min on 4 vCPUs (Intel Xeon)"}, {"method": "RPBE", "program": "our DFT code", "values": {"magnetic order": "ferromagnetic", "net spin moment": 0.87, "spin moment of Co": 0.61}, "volume_above_measured_percent": 0.0, "vCPU_hours": 11, "longest_run": "Our DFT code, RPBE relaxation (24 atoms, 144 k-points, spin-polarised, 3 steps): 17 min on 16 vCPUs (Intel Xeon)"}], "GGAs with dispersion forces": [{"method": "BEEF-vdW", "program": "VASP 6.6.1", "values": {"magnetic order": "ferromagnetic", "net spin moment": 1.01, "spin moment of Co": 0.71}, "volume_above_measured_percent": -1.2}, {"method": "optB86b-vdW", "program": "VASP 6.6.1", "qualified_as": {"magnetic order": "undecided"}, "values": {"magnetic order": "ferromagnetic", "net spin moment": 0.46, "spin moment of Co": 0.33}, "volume_above_measured_percent": -3.9}, {"method": "optB88-vdW", "program": "VASP 6.6.1", "values": {"magnetic order": "ferromagnetic", "net spin moment": 0.54, "spin moment of Co": 0.39}, "volume_above_measured_percent": -2.1}, {"method": "PBE+D3", "program": "our DFT code", "qualified_as": {"magnetic order": "undecided"}, "values": {"magnetic order": "ferromagnetic", "net spin moment": 0.46, "spin moment of Co": 0.33}, "volume_above_measured_percent": -5.6, "vCPU_hours": 2.2, "longest_run": "Our DFT code, PBE+D3 single point (12 atoms, 280 k-points, spin-polarised, light settings): 2.2 min on 4 vCPUs (AMD EPYC)"}, {"method": "rev-vdW-DF2", "program": "VASP 6.6.1", "qualified_as": {"magnetic order": "undecided"}, "values": {"magnetic order": "ferromagnetic", "net spin moment": 0.45, "spin moment of Co": 0.33}, "volume_above_measured_percent": -3.7}, {"method": "revPBE+D3", "program": "our DFT code", "qualified_as": {"magnetic order": "undecided"}, "values": {"magnetic order": "ferromagnetic", "net spin moment": 0.44, "spin moment of Co": 0.31}, "volume_above_measured_percent": -7.1, "vCPU_hours": 2.1, "longest_run": "Our DFT code, revPBE+D3 single point (12 atoms, 280 k-points, spin-polarised, light settings): 2.2 min on 4 vCPUs (AMD EPYC)"}, {"method": "rVV10", "program": "VASP 6.6.1", "qualified_as": {"magnetic order": "undecided"}, "values": {"magnetic order": "ferromagnetic", "net spin moment": 0.59, "spin moment of Co": 0.42}, "volume_above_measured_percent": -1.1}, {"method": "vdW-DF-cx", "program": "VASP 6.6.1", "qualified_as": {"magnetic order": "undecided"}, "values": {"magnetic order": "ferromagnetic", "net spin moment": 0.43, "spin moment of Co": 0.31}, "volume_above_measured_percent": -5.0}, {"method": "vdW-DF2", "program": "VASP 6.6.1", "qualified_as": {"magnetic order": "undecided"}, "values": {"magnetic order": "ferromagnetic", "net spin moment": 0.82, "spin moment of Co": 0.6}, "volume_above_measured_percent": 4.7}, {"method": "vdW-DF3-opt2", "program": "VASP 6.6.1", "qualified_as": {"magnetic order": "undecided"}, "values": {"magnetic order": "ferromagnetic", "net spin moment": 0.44, "spin moment of Co": 0.32}, "volume_above_measured_percent": -4.0}], "meta-GGAs": [{"method": "LAK", "program": "VASP 6.6.1", "qualified_as": {"net spin moment": "in its own antiferromagnetic order"}, "values": {"magnetic order": "antiferromagnetic", "net spin moment": 0.0, "spin moment of Co": 1.5}, "volume_above_measured_percent": 1.6}, {"method": "MS2", "program": "VASP 6.6.1", "qualified_as": {"net spin moment": "in its own antiferromagnetic order"}, "notes": ["In our tests on magnetic metals, MS2's runs in VASP on one structure settled in states up to 0.17 eV per atom apart."], "values": {"magnetic order": "antiferromagnetic", "net spin moment": 0.0, "spin moment of Co": 0.76}, "volume_above_measured_percent": -4.4}, {"method": "OFR2", "program": "VASP 6.6.1", "values": {"magnetic order": "ferromagnetic", "net spin moment": 0.96, "spin moment of Co": 0.69}, "volume_above_measured_percent": -5.3}, {"method": "revTPSS", "program": "VASP 6.6.1", "qualified_as": {"magnetic order": "undecided"}, "values": {"magnetic order": "ferromagnetic", "net spin moment": 0.74, "spin moment of Co": 0.54}, "volume_above_measured_percent": -6.1}, {"method": "r²SCAN", "program": "our DFT code", "notes": ["In our tests r²SCAN made most magnetic metals' net moments too large, a few by over half. A weak moment can be several times too large, and even a large one may not be real."], "values": {"magnetic order": "ferromagnetic", "net spin moment": 1.53, "spin moment of Co": 1.08}, "volume_above_measured_percent": -4.2, "vCPU_hours": 7.4, "H100_GPU_hours": 0.037, "longest_run": "Our DFT code, r²SCAN relaxation (12 atoms, 320 k-points, spin-polarised, 8 steps): 34 min on 4 vCPUs (Intel Xeon 6975P-C)"}, {"method": "r²SCAN", "program": "VASP 6.6.1", "notes": ["In our tests r²SCAN made most magnetic metals' net moments too large, a few by over half. A weak moment can be several times too large, and even a large one may not be real."], "values": {"magnetic order": "ferromagnetic", "net spin moment": 1.53, "spin moment of Co": 1.08}, "volume_above_measured_percent": -4.3}, {"method": "r²SCAN", "program": "ABINIT 10.8.3", "notes": ["In our tests r²SCAN made most magnetic metals' net moments too large, a few by over half. A weak moment can be several times too large, and even a large one may not be real."], "values": {"magnetic order": "ferromagnetic", "net spin moment": 1.52, "spin moment of Co": 1.08}, "volume_above_measured_percent": -4.0}, {"method": "r²SCAN+D3", "program": "our DFT code", "notes": ["In our tests, without D3, r²SCAN made most magnetic metals' net moments too large, a few by over half. A weak moment can be several times too large, and even a large one may not be real."], "values": {"magnetic order": "ferromagnetic", "net spin moment": 1.49, "spin moment of Co": 1.05}, "volume_above_measured_percent": -5.6, "vCPU_hours": 6.1, "longest_run": "Our DFT code, r²SCAN+D3 relaxation (12 atoms, 320 k-points, spin-polarised, 8 steps): 6.8 min on 16 vCPUs (AMD EPYC)"}, {"method": "r²SCAN+D4", "program": "our DFT code", "notes": ["In our tests, without D4, r²SCAN made most magnetic metals' net moments too large, a few by over half. A weak moment can be several times too large, and even a large one may not be real."], "values": {"magnetic order": "ferromagnetic", "net spin moment": 1.51, "spin moment of Co": 1.06}, "volume_above_measured_percent": -5.1, "vCPU_hours": 2.9, "longest_run": "Our DFT code, r²SCAN+D4 single point (12 atoms, 280 k-points, spin-polarised, light settings): 5.1 min on 4 vCPUs (Intel Xeon)"}, {"method": "r²SCAN+rVV10", "program": "our DFT code", "notes": ["In our tests, without rVV10, r²SCAN made most magnetic metals' net moments too large, a few by over half. A weak moment can be several times too large, and even a large one may not be real."], "values": {"magnetic order": "ferromagnetic", "net spin moment": 1.51, "spin moment of Co": 1.06}, "volume_above_measured_percent": -4.9, "vCPU_hours": 4.4, "longest_run": "Our DFT code, r²SCAN+rVV10 single point (12 atoms, 280 k-points, spin-polarised, light settings): 5.0 min on 16 vCPUs (AMD EPYC)"}], "hybrid functionals": [{"method": "B3LYP", "program": "our DFT code", "qualified_as": {"magnetic order": "its energy against the other sort of order wasn't established", "net spin moment": "in its own antiferromagnetic order"}, "values": {"magnetic order": "antiferromagnetic", "net spin moment": 0.0, "spin moment of Co": 1.45}, "volume_above_measured_percent": 2.7, "vCPU_hours": 137, "H100_GPU_hours": 0.037, "longest_run": "Our DFT code, B3LYP relaxation (24 atoms, 54 k-points, spin-polarised, 7 steps): 54 min on 32 vCPUs (AMD EPYC)"}, {"method": "HSE06", "program": "our DFT code", "qualified_as": {"magnetic order": "undecided"}, "notes": ["In a magnetic alloy or element, HSE06 has several states of the d orbitals, and one of lower symmetry may lie below this one. In our tests in HSE06 one did in four of eight such metals, by 0.04 to 0.21 eV per atom. Opposed spins can themselves lower the symmetry and reach such a state, so the difference between the two orders may be off by as much."], "values": {"magnetic order": "ferromagnetic", "net spin moment": 2.51, "spin moment of Co": 1.62}, "volume_above_measured_percent": 1.8, "vCPU_hours": 59, "H100_GPU_hours": 0.037, "longest_run": "Our DFT code, HSE06 relaxation (24 atoms, 54 k-points, spin-polarised, 10 steps): 49 min on 32 vCPUs (AMD EPYC)"}, {"method": "HSE06+D3", "program": "our DFT code", "qualified_as": {"magnetic order": "undecided", "net spin moment": "in its own antiferromagnetic order"}, "notes": ["In a magnetic alloy or element, HSE06+D3 has several states of the d orbitals, and one of lower symmetry may lie below this one. In our tests in HSE06 one did in four of eight such metals, by 0.04 to 0.21 eV per atom. Opposed spins can themselves lower the symmetry and reach such a state, so the difference between the two orders may be off by as much."], "values": {"magnetic order": "antiferromagnetic", "net spin moment": 0.0, "spin moment of Co": 1.56}, "volume_above_measured_percent": -4.5, "vCPU_hours": 58, "longest_run": "Our DFT code, HSE06+D3 relaxation (24 atoms, 54 k-points, spin-polarised, 7 steps): 52 min on 32 vCPUs (Intel Xeon)"}, {"method": "HSEsol", "program": "our DFT code", "qualified_as": {"net spin moment": "in its own antiferromagnetic order"}, "notes": ["In a magnetic alloy or element, HSEsol has several states of the d orbitals, and one of lower symmetry may lie below this one. In our tests in HSE06 one did in four of eight such metals, by 0.04 to 0.21 eV per atom. Opposed spins can themselves lower the symmetry and reach such a state, so the difference between the two orders may be off by as much."], "values": {"magnetic order": "antiferromagnetic", "net spin moment": 0.0, "spin moment of Co": 1.56}, "volume_above_measured_percent": -3.5, "vCPU_hours": 54, "H100_GPU_hours": 0.037, "longest_run": "Our DFT code, HSEsol relaxation (24 atoms, 54 k-points, spin-polarised, 6 steps): 55 min on 32 vCPUs (AMD EPYC)"}, {"method": "PBE0", "program": "our DFT code", "qualified_as": {"net spin moment": "in its own antiferromagnetic order"}, "notes": ["In a magnetic alloy or element, PBE0 has several states of the d orbitals, and one of lower symmetry may lie below this one. In our tests in HSE06 one did in four of eight such metals, by 0.04 to 0.21 eV per atom. Opposed spins can themselves lower the symmetry and reach such a state, so the difference between the two orders may be off by as much."], "values": {"magnetic order": "antiferromagnetic", "net spin moment": 0.0, "spin moment of Co": 1.63}, "volume_above_measured_percent": -0.2, "vCPU_hours": 80, "H100_GPU_hours": 0.037, "longest_run": "Our DFT code, PBE0 relaxation (24 atoms, 54 k-points, spin-polarised, 7 steps): 45 min on 32 vCPUs (AMD EPYC)"}, {"method": "r²SCAN0", "program": "our DFT code", "qualified_as": {"magnetic order": "its energy against the other sort of order wasn't established"}, "values": {"magnetic order": "ferrimagnetic", "net spin moment": 0.17, "spin moment of Co": 1.82}, "volume_above_measured_percent": 2.5, "vCPU_hours": 162, "H100_GPU_hours": 0.037, "longest_run": "Our DFT code, r²SCAN0 relaxation (24 atoms, 54 k-points, spin-polarised, 12 steps): 3.2 h on 32 vCPUs (AMD EPYC)"}, {"method": "r²SCANh", "program": "our DFT code", "qualified_as": {"magnetic order": "its energy against the other sort of order wasn't established", "net spin moment": "in its own antiferromagnetic order"}, "values": {"magnetic order": "antiferromagnetic", "net spin moment": 0.0, "spin moment of Co": 1.47}, "volume_above_measured_percent": -2.6, "vCPU_hours": 62, "H100_GPU_hours": 0.037, "longest_run": "Our DFT code, r²SCANh relaxation (24 atoms, 54 k-points, spin-polarised, 12 steps): 70 min on 32 vCPUs (AMD EPYC)"}]}, "without_a_value": [{"methods": ["PBE+U in our DFT code"], "why": "Our set-up doesn't run it: PBE+U's Hubbard U and elements' energies were fitted to oxides, and don't hold in an alloy."}, {"methods": ["SCAN in VASP"], "why": "Our set-up doesn't run it."}, {"methods": ["r²SCAN-L in VASP"], "why": "It gave no result. The electrons settled in another state when the bands were calculated."}]}